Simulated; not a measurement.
{"formula": "AgSbOS", "space_group": "Pbcm", "property": "Bader charges", "method": {"name": "r²SCAN, with Bader's analysis of the density", "program": "our DFT code", "known_error": "In our tests on over 100 crystals, our DFT code's and VASP's mean charges of an element differed by 0.01 e in the median, and by about 0.3 e at most, in perchlorates, where our DFT code's match a calculation with all the electrons."}, "notes": ["Sites are numbered by element in the order of the structure's list, and are given only where an element's atoms differ by 0.05 e or more.", "A Bader charge is not an oxidation state: in a salt it's usually smaller, and in an alloy it also counts how the atoms share the space.", "Our own script averages the atoms' charges, and gives any maximum of the density on a bond between two like atoms of a non-metal or metalloid to those atoms.", "The values leave out spin–orbit coupling.", "The remaining notes are on the crystal's structure and ground state.", "r²SCAN puts Cu's and Ag's filled d levels too high, so such a compound's gap is typically 0.6 to 1.1 eV too narrow, and can close."], "structure": {"cell": {"a": 9.88, "b": 5.742, "c": 10.704}, "sites": [["Ag", "8e", 0.0287, 0.1197, 0.1164], ["Sb", "4c", 0.4006, 0.25, 0], ["Sb", "4d", 0.3355, 0.818, 0.25], ["O", "8e", 0.4686, 0.5618, 0.6123], ["S", "4c", 0.8254, 0.25, 0], ["S", "4d", 0.2293, 0.2035, 0.25]], "relaxed_in": "r²SCAN", "starting_structure": "a calculated one from the Open Quantum Materials Database"}, "values": {"mean_charges_e": {"Ag": 0.32, "Sb": 1.8, "O": -1.29, "S": -0.83}, "charges_of_unlike_sites_e": {"Sb1": 1.92, "Sb2": 1.67}, "mean_basin_volumes_Å3": {"Ag": 18.8, "Sb": 19.4, "O": 13.5, "S": 24.2}}, "ground_state": {"method": "r²SCAN", "program": "our DFT code", "energy_above_hull_meV_per_atom": 47, "magnetic_order": "none"}, "run_times": {"this_property": ["Our DFT code, r²SCAN single point with Bader charges (32 atoms, 72 k-points): 24 s on 16 vCPUs (AMD EPYC)."]}}